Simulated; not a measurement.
{"formula": "NbNi3Al2", "space_group": "P4/mmm", "property": "Bader charges", "method": {"name": "r²SCAN, with Bader's analysis of the density", "program": "our DFT code", "known_error": "In our tests on over 100 crystals, our DFT code's and VASP's mean charges of an element differed by 0.01 e in the median, and by about 0.3 e at most, in perchlorates, where our DFT code's match a calculation with all the electrons."}, "notes": ["Sites are numbered by element in the order of the structure's list, and are given only where an element's atoms differ by 0.05 e or more.", "A Bader charge is not an oxidation state: in a salt it's usually smaller, and in an alloy it also counts how the atoms share the space.", "Our own script averages the atoms' charges, and gives any maximum of the density on a bond between two like atoms of a non-metal or metalloid to those atoms.", "Electrons between the atoms, as in an electride, count as an atom's unless the density has a maximum there."], "structure": {"cell": {"a": 2.821, "c": 9.413}, "sites": [["Nb", "1a", 0, 0, 0], ["Ni", "1d", 0.5, 0.5, 0.5], ["Ni", "2h", 0.5, 0.5, 0.1963], ["Al", "2g", 0, 0, 0.3448]], "relaxed_in": "r²SCAN", "starting_structure": "a calculated one from the Alexandria database"}, "values": {"mean_charges_e": {"Nb": 0.86, "Ni": -1.56, "Al": 1.91}, "charges_of_unlike_sites_e": {"Ni1": -1.87, "Ni2": -1.41}, "mean_basin_volumes_Å3": {"Nb": 14.4, "Ni": 16.5, "Al": 5.5}}, "ground_state": {"method": "r²SCAN", "program": "our DFT code", "energy_above_hull_meV_per_atom": 25, "magnetic_order": "none"}, "run_times": {"this_property": ["Our DFT code, r²SCAN single point with Bader charges (6 atoms, 1,176 k-points): 17 s on 4 vCPUs (AMD EPYC)."]}}